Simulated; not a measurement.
{"formula": "AsTe5", "space_group": "Cmmm", "property": "Bader charges", "method": {"name": "r²SCAN+rVV10, with Bader's analysis of the density", "program": "our DFT code", "known_error": "In our tests on over 100 crystals, our DFT code's and VASP's mean charges of an element differed by 0.01 e in the median, and by about 0.3 e at most, in perchlorates, where our DFT code's match a calculation with all the electrons."}, "notes": ["Sites are numbered by element in the order of the structure's list, and are given only where an element's atoms differ by 0.05 e or more.", "A Bader charge is not an oxidation state: in a salt it's usually smaller, and in an alloy it also counts how the atoms share the space.", "Our own script averages the atoms' charges, and gives any maximum of the density on a bond between two like atoms of a non-metal or metalloid to those atoms.", "Electrons between the atoms, as in an electride, count as an atom's unless the density has a maximum there.", "The values leave out spin–orbit coupling."], "structure": {"cell": {"a": 4.155, "b": 14.37, "c": 6.055}, "sites": [["As", "2a", 0, 0, 0], ["Te", "2d", 0, 0, 0.5], ["Te", "4i", 0, 0.3564, 0], ["Te", "4j", 0, 0.3315, 0.5]], "relaxed_in": "r²SCAN+rVV10", "starting_structure": "a calculated one from the Alexandria database"}, "values": {"mean_charges_e": {"As": 0.15, "Te": -0.03}, "charges_of_unlike_sites_e": {"Te1": -0.07, "Te2": -0.1, "Te3": 0.06}, "mean_basin_volumes_Å3": {"As": 22.1, "Te": 31.7}}, "ground_state": {"method": "r²SCAN+rVV10", "program": "our DFT code", "energy_above_hull_meV_per_atom": 84, "magnetic_order": "none"}, "run_times": {"this_property": ["Our DFT code, r²SCAN+rVV10 single point with Bader charges (6 atoms, 480 k-points): 22 s on 4 vCPUs (AMD EPYC)."]}}